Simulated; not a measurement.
{"series": "F, at the dangling bond that H133 leaves in a stack of nitrided SiO₂ on Si(110), and in stacks of the same bonding, by the channel's share of Ge", "what_changes": "the channel's share of Ge", "about": "These values are gathered from the members' own records, and the series may have further members that aren't given here. A pair of members is compared in the methods that have both. The methods disagree on it if two put it in opposite orders, each by more than any stated margin, and it's otherwise too close to tell if one is within that margin. Signs are counted likewise. A percentage is null where the mean size is within the margin. Agreement between methods doesn't show that they're right.", "quantities": [{"quantity": "the binding energy against the free atoms or radicals, in eV, with the Fermi level at mid-gap in the material that each member names", "methods_and_checks": ["Plane-wave PAW DFT, with waves that fade out about a cutoff of 510 eV and end at 561, the one k-point (¼, ¼, ¼) and 0.01 eV of Gaussian smearing. The meta-GGA r²SCAN and the screened hybrid HSE06 each relaxed all the atoms, at a fixed lattice. The learned potential PET-MAD proposed the forms. Each defect is in its lowest held charge, and a group such as OH is whole unless a note says otherwise. A layer's band edges are calculated apart, in the same functional on a k-mesh, and lined up by the potential at its inner atoms. They are the bulk material's, and lack a thin layer's confinement, though a monolayer's are those of the lone sheet. A crystal's have r²SCAN's shift from spin–orbit coupling, which nothing else has, and a glass's lie in the tails of its bands. Against 10 measured activation energies of H₂'s reaction with dangling bonds and of the H's loss, with zero-point terms, HSE06 was 0.35 eV off on average (16% of their size). That missed our marks, but beat predicting no change between like cases. The others' mean misses were: HISS 0.36 eV (17%), r²SCAN 0.39 eV (18%). At the Si and Ge of a channel, its barriers counted from H₂ in the gas were on average 0.33 eV too low (21%), and its energies to free an H atom 0.48 eV too high (18%). Some of the measured barriers count from H₂ dissolved in the oxide, which could move that first error by 0.1 eV (6%) either way. Those are all in Si, SiGe, SiC or SiO₂, and no other material's, passivant's or step's energy was checked. r²SCAN's anharmonic X–H stretches were on average 2.6% from 12 measured ones, some of them on free surfaces. That failed our check, as it did no better between like cases than predicting no change. Against 10 measured levels of dangling bonds at Si and SiC under SiO₂, HSE06 was 0.58 eV off on average (28% of the gap). That failed our check, as it did no better between like cases than predicting no change. On Si its +1/0 levels were on average 0.31 eV too low (28%), and its 0/−1 levels 0.13 eV too high (12%). On SiC those of a C adatom over a second-layer C, which may not be the measured centre, were 2.01 eV too high (62%). Against 46 measured levels of main-group defects in bulk crystals, placed in the middle of such stacks' channels, HSE06 gave a value for 43, and was 0.13 eV off on average (7% of the gap). That missed our marks, but beat predicting no change between like cases. Against 24 measured levels of transition metals placed likewise, HSE06 was 0.18 eV off on average (13% of the gap). That passed our check. Against 9 measured levels in insulators, which are less surely assigned, HSE06 gave a value for 7, and was 0.54 eV off on average (8% of the insulator's calculated gap), mostly too low. That missed our marks, but beat predicting no change between like cases. Against 36 measured valence offsets at insulators, HSE06 was 0.73 eV off on average (36% of their size), mostly too low. That missed our marks, but beat predicting no change between like cases. HSE06's isotropic hyperfine couplings were a median of 22% from 9 measured ones. That missed our marks, but beat predicting no change between like cases."], "members": [{"member": "0%: a dangling bond on Si, backed by three O, with Si", "note": "The stack was built round an H atom at this site, so a larger passivant may have less room than one that was there as the insulator grew. Bare: In HSE06 the search found a lower electronic state for charge −1, whose energy is given without a relaxation of its own. Bare: In charge +1 the atoms ended in different forms in HSE06 and r²SCAN, so part of their difference is one of structure. Bare: In HSE06 a small part of charge −1 lies in the stack's own bands. Bare: In HSE06 charge −1 has a partly filled orbital.", "HSE06": 6.92, "HISS": 7.07, "r²SCAN": 7.04}, {"member": "25%: a dangling bond on Si, backed by three O, with Si₀.₇₅Ge₀.₂₅", "note": "The stack was built round an H atom at this site, so a larger passivant may have less room than one that was there as the insulator grew. Bare: In r²SCAN the search found a lower electronic state for charge −1, whose energy is given without a relaxation of its own. Bare: In charge +1 the atoms ended in different forms in HSE06 and r²SCAN, so part of their difference is one of structure.", "HSE06": 6.92, "HISS": 7.08, "r²SCAN": 7.04}], "agreement": {"margin": 0.05, "all methods": {"on_each_member's_sign": {"agree": 2, "disagree": 0}, "on_each_pair's_order": {"agree": 0, "disagree": 0, "too_close_to_tell": 1}}, "HISS against HSE06": {"on_each_member's_sign": {"agree": 2, "disagree": 0}, "on_each_pair's_order": {"agree": 0, "disagree": 0, "too_close_to_tell": 1}, "mean_difference": 0.155, "mean_absolute_difference_as_percent_of_the_mean_size": 2.2, "mean_absolute_difference_in_changes_between_members_as_percent_of_their_mean_size": null}, "r²SCAN against HSE06": {"on_each_member's_sign": {"agree": 2, "disagree": 0}, "on_each_pair's_order": {"agree": 0, "disagree": 0, "too_close_to_tell": 1}, "mean_difference": 0.12, "mean_absolute_difference_as_percent_of_the_mean_size": 1.7, "mean_absolute_difference_in_changes_between_members_as_percent_of_their_mean_size": null}}}, {"quantity": "the energy that passivation takes up, in eV, with atoms exchanged with their elements and the Fermi level at mid-gap in the material that each member names", "methods_and_checks": ["Plane-wave PAW DFT, with waves that fade out about a cutoff of 510 eV and end at 561, the one k-point (¼, ¼, ¼) and 0.01 eV of Gaussian smearing. The meta-GGA r²SCAN and the screened hybrid HSE06 each relaxed all the atoms, at a fixed lattice. The learned potential PET-MAD proposed the forms. Each defect is in its lowest held charge, and a group such as OH is whole unless a note says otherwise. A layer's band edges are calculated apart, in the same functional on a k-mesh, and lined up by the potential at its inner atoms. They are the bulk material's, and lack a thin layer's confinement, though a monolayer's are those of the lone sheet. A crystal's have r²SCAN's shift from spin–orbit coupling, which nothing else has, and a glass's lie in the tails of its bands. Against 10 measured activation energies of H₂'s reaction with dangling bonds and of the H's loss, with zero-point terms, HSE06 was 0.35 eV off on average (16% of their size). That missed our marks, but beat predicting no change between like cases. The others' mean misses were: HISS 0.36 eV (17%), r²SCAN 0.39 eV (18%). At the Si and Ge of a channel, its barriers counted from H₂ in the gas were on average 0.33 eV too low (21%), and its energies to free an H atom 0.48 eV too high (18%). Some of the measured barriers count from H₂ dissolved in the oxide, which could move that first error by 0.1 eV (6%) either way. Those are all in Si, SiGe, SiC or SiO₂, and no other material's, passivant's or step's energy was checked. r²SCAN's anharmonic X–H stretches were on average 2.6% from 12 measured ones, some of them on free surfaces. That failed our check, as it did no better between like cases than predicting no change. Against 10 measured levels of dangling bonds at Si and SiC under SiO₂, HSE06 was 0.58 eV off on average (28% of the gap). That failed our check, as it did no better between like cases than predicting no change. On Si its +1/0 levels were on average 0.31 eV too low (28%), and its 0/−1 levels 0.13 eV too high (12%). On SiC those of a C adatom over a second-layer C, which may not be the measured centre, were 2.01 eV too high (62%). Against 46 measured levels of main-group defects in bulk crystals, placed in the middle of such stacks' channels, HSE06 gave a value for 43, and was 0.13 eV off on average (7% of the gap). That missed our marks, but beat predicting no change between like cases. Against 24 measured levels of transition metals placed likewise, HSE06 was 0.18 eV off on average (13% of the gap). That passed our check. Against 9 measured levels in insulators, which are less surely assigned, HSE06 gave a value for 7, and was 0.54 eV off on average (8% of the insulator's calculated gap), mostly too low. That missed our marks, but beat predicting no change between like cases. Against 36 measured valence offsets at insulators, HSE06 was 0.73 eV off on average (36% of their size), mostly too low. That missed our marks, but beat predicting no change between like cases. HSE06's isotropic hyperfine couplings were a median of 22% from 9 measured ones. That missed our marks, but beat predicting no change between like cases."], "members": [{"member": "0%: a dangling bond on Si, backed by three O, with Si", "note": "The stack was built round an H atom at this site, so a larger passivant may have less room than one that was there as the insulator grew. Bare: In HSE06 the search found a lower electronic state for charge −1, whose energy is given without a relaxation of its own. Bare: In charge +1 the atoms ended in different forms in HSE06 and r²SCAN, so part of their difference is one of structure. Bare: In HSE06 a small part of charge −1 lies in the stack's own bands. Bare: In HSE06 charge −1 has a partly filled orbital.", "HSE06": -6.14, "HISS": -6.43, "r²SCAN": -6.19}, {"member": "25%: a dangling bond on Si, backed by three O, with Si₀.₇₅Ge₀.₂₅", "note": "The stack was built round an H atom at this site, so a larger passivant may have less room than one that was there as the insulator grew. Bare: In r²SCAN the search found a lower electronic state for charge −1, whose energy is given without a relaxation of its own. Bare: In charge +1 the atoms ended in different forms in HSE06 and r²SCAN, so part of their difference is one of structure.", "HSE06": -6.14, "HISS": -6.43, "r²SCAN": -6.19}], "agreement": {"margin": 0.05, "all methods": {"on_each_member's_sign": {"agree": 2, "disagree": 0}, "on_each_pair's_order": {"agree": 0, "disagree": 0, "too_close_to_tell": 1}}, "HISS against HSE06": {"on_each_member's_sign": {"agree": 2, "disagree": 0}, "on_each_pair's_order": {"agree": 0, "disagree": 0, "too_close_to_tell": 1}, "mean_difference": -0.29, "mean_absolute_difference_as_percent_of_the_mean_size": 4.7, "mean_absolute_difference_in_changes_between_members_as_percent_of_their_mean_size": null}, "r²SCAN against HSE06": {"on_each_member's_sign": {"agree": 2, "disagree": 0}, "on_each_pair's_order": {"agree": 0, "disagree": 0, "too_close_to_tell": 1}, "mean_difference": -0.05, "mean_absolute_difference_as_percent_of_the_mean_size": 0.8, "mean_absolute_difference_in_changes_between_members_as_percent_of_their_mean_size": null}}}]}